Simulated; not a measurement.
{"formula": "Rh8GeSb2", "space_group": "Immm", "property": "optical response and colour of a metal", "method": {"name": "r²SCAN", "program": "dft", "known_error": "In our tests on 21 metals, its reflectance near 633 nm missed the measured one by 4 percentage points in the median, but by 19 to 28 in copper, TiN and AuAl₂, and in an earlier test by 38 in VN."}, "notes": ["The spectrum is that of independent particles, without local fields or spin–orbit coupling. The free electrons' damping isn't calculated, but taken as 0.1 eV. The transitions between bands are smeared by 0.1 eV, and their lifetimes, which would smooth peaks and dips, are left out.", "A reflectance is a flat surface's at normal incidence, and the colour is that of its mirror reflection in daylight. They and ε are means over polarisations. The film is free-standing and has that mean ε, and the sunlight is AM1.5G. The sphere is far smaller than the wavelength, and a value for a range is a mean over photon energy.", "The lowest plasmon is taken as the first energy at which ε₁ rises through zero with an ε₂ under 2, or under 5 if that zero is sharp. The strongest peak of energy loss can lie far higher. Over 8 eV ε₁ often grazes zero, so the plasmon can be many eV wide, and another zero could have counted. Its energy hasn't been tested against measurement."], "values": {"unscreened_plasma_energy_of_free_electrons_eV": 2.84, "least_unscreened_plasma_energy_over_polarisations_eV": 2.45, "polarisation_of_plasmon_and_onset": "along a", "lowest_plasmon_eV": 14.81, "interband_onset_eV": null, "reflectance_percent": {"450 nm": 64, "550 nm": 66, "633 nm": 68, "650 nm": 68}, "permittivity_at_633_nm": {"ε1": -10, "ε2": 38}, "interband_ε2": {"0.5 eV": 44, "0.75 eV": 45, "1 eV": 54, "1.25 eV": 62, "1.5 eV": 51, "2 eV": 36, "3 eV": 16, "5 eV": 7.0}, "plasmonic_quality_−ε1/ε2_at_633_nm": 0.26, "colour_CIELAB": {"L*": 85, "a*": 1, "b*": 2, "C*": 2}, "sunlight_absorbed_by_an_opaque_piece_percent": 35, "daylight_through_a_10_nm_film_percent": 13, "width_of_hyperbolic_range_eV": 0.0, "absorption_of_a_small_sphere_in_water_um2_per_um3": {"400 to 700 nm": 11, "700 to 1350 nm": 2.4}, "mean_interband_ε2_from_800_to_2500_nm": 52}, "structure": {"cell": {"a": 3.942, "b": 7.321, "c": 11.872}, "sites": [["Rh", "4g", 0, 0.22, 0], ["Rh", "4i", 0, 0, 0.1751], ["Rh", "8l", 0, 0.2591, 0.333], ["Ge", "2b", 0, 0.5, 0.5], ["Sb", "4j", 0.5, 0, 0.3511]], "relaxed_in": "r²SCAN", "starting_structure": "a calculated one from the Alexandria database"}, "ground_state": {"method": "r²SCAN", "program": "dft", "energy_above_hull_meV_per_atom": 67, "magnetic_order": "none"}, "notes_on_the_results": {"notes": ["The free electrons' plasma energy is 2.84 eV (3.3 along a, 2.8 along b and 2.5 along c). The plasmon is given for light polarised along a, where the crystal conducts best. That polarisation's ε₁ first rises through zero at 0.43 eV, but with an ε₂ of 53 that is too damped to count as a plasmon. The lowest zero that is sharp, or has little loss, is the plasmon at 14.81 eV.", "Up to 8 eV, the mean ε₂ of the transitions between bands has a local peak of 62 at 1.2 eV. For light polarised along a, the ε₂ of the transitions between bands is already over 1 at 0.3 eV, the lowest energy that is looked at, so no onset is given. A clear window, in which it stays under 1 just above the plasmon, is looked for only where the plasmon lies under 5 eV.", "At 633 nm, depending on the polarisation, it reflects 67% along a, 71% along b and 67% along c, a contrast of 4 points.", "The absorption of a small sphere of it in water has no strong, clear peak between 0.5 and 5 eV, but rises to 70 μm² per μm³ by 5 eV. The sphere's plasmon needs ε₁ near −3.5 and a small ε₂.", "From 1.47 eV to 1.75 eV, ε₁ is negative for one polarisation and positive for another, and that is the widest of several such stretches. But to count as hyperbolic it has to be larger in size than ε₂ in both, and no such range is 0.05 eV wide. Within that stretch it comes nearest at 1.68 eV, where ε is 4.6 + 46i along a, 4.4 + 58i along b and −4.4 + 45i along c."]}, "run_times": {"this_property": ["r²SCAN single point with independent-particle optics (11 atoms, 432 k-points, 183 bands, k·p interpolation between the k-points): 2.1 min on 4 vCPUs (AMD EPYC)."]}}